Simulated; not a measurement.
{"formula": "Tl5US5", "space_group": "C2/m", "property": "relaxed structure and formation energy", "method": {"name": "r²SCAN+rVV10", "program": "dft", "known_error": "On compounds of Pa to Cm in our tests, with or without rVV10, it missed over 50 measured formation enthalpies by 0.07 to 0.08 eV per atom and 147 volumes by 2.2% on average. Its competing phases and elements may have used any of our builds. Put on one zero, their energies agreed within 0.13 meV per atom in nine of ten, but about one magnetic run in fifty ended in another state."}, "notes": ["A learned potential took the relaxation's first steps, and DFT finished it. No distortion of lower symmetry was looked for, except any that an order of spins or orbitals brings, so the crystal may be unstable against one.", "The values with spin–orbit coupling rest on a further run, with no atom moved and the spins started along c. All the others leave it out. With Pa to Cm we haven't tested the coupling's effect on the formation energy against measurement, and it can differ much between functionals and between programs.", "The hull is built from a list of measured and predicted phases of these elements, in the same method. Most of those were relaxed by a learned potential and then loosely by DFT, which in a few left the potential's cell as it was.", "In our tests the cohesive energies of Th to Cm missed by up to 1 eV per atom.", "Without spin–orbit coupling, which lowers free atoms of Tl, Pb, Bi and Po, the cohesive energy is too high.", "A label such as Tl1 counts that element's sites, in the structure's order.", "The formation energy is relative to hcp Tl, α-U and orthorhombic S₈.", "Our list of phases has no other structure of this formula, so none was compared.", "A partly filled 5f shell has several states in r²SCAN, and a calculation can end in one that is up to 0.1 eV per atom above the lowest, with another gap and another ranking of the magnetic orders.", "The moments on uranium are the spins alone, without the orbital moment, which opposes the spin and is usually as large or larger. The real moments on uranium, and their order, may be quite different, or they may vanish.", "Uranium has no stable isotope, so this crystal is radioactive.", "Its gap is called direct or indirect in the zone of the magnetic cell, which is twice as large as the crystal's primitive cell and folds its bands. r²SCAN puts the filled 5f levels of uranium too high and the empty ones too low, so the real gap may be much wider than r²SCAN's.", "With spin–orbit coupling a gap in r²SCAN+rVV10 is usually too narrow, so it needn't be nearer the real one than the gap without.", "r²SCAN+rVV10 can choose the wrong magnetic order, or give one to a crystal that really has none."], "structure": {"cell": {"a": 13.649, "b": 5.704, "c": 8.885, "beta": 114.55}, "sites": [["Tl", "2a", 0, 0, 0], ["Tl", "4i", 0.2932, 0, 0.1955], ["Tl", "4i", 0.3581, 0, 0.7095], ["U", "2c", 0, 0, 0.5], ["S", "2d", 0, 0.5, 0.5], ["S", "4i", 0.1353, 0, 0.8013], ["S", "4i", 0.1579, 0, 0.4095]], "relaxed_in": "r²SCAN+rVV10", "before_relaxation": {"source": "a calculated one from the Alexandria database", "space_group": "C2/m", "cell": {"a": 14.051, "b": 5.816, "c": 8.892, "beta": 113.62}, "sites": [["Tl", "2a", 0, 0, 0], ["Tl", "4i", 0.299, 0, 0.1983], ["Tl", "4i", 0.348, 0, 0.697], ["U", "2c", 0, 0, 0.5], ["S", "2d", 0, 0.5, 0.5], ["S", "4i", 0.1327, 0, 0.7972], ["S", "4i", 0.1508, 0, 0.4006]]}}, "values": {"formation_energy_eV_per_atom": -0.776, "energy_above_hull_meV_per_atom": 52, "cohesive_energy_eV_per_atom": 3.79, "band_gap_eV": 1.24, "gap_is_direct": false, "least_direct_gap_eV": 1.26, "density_g_per_cm3": 7.5, "volume_Å3_per_atom": 28.6, "magnetic_order": "antiferromagnetic", "kind_of_order_is_decided_in_this_method": true, "net_moment_μB_per_formula_unit": 0.0, "formation_energy_with_spin_orbit_eV_per_atom": -0.721, "band_gap_with_spin_orbit_eV": 1.01, "dimensions_of_bonding": 3, "is_polar": false, "nearest_neighbours_Å": {"U–S": 2.54, "Tl–S": 2.92}, "neighbours": {"Tl1": "4 S (2 at 3.04 and 2 at 3.37 Å) and 6 Tl (2 at 3.64 and 4 at 3.79 Å)", "Tl2": "5 S at 2.99 to 3.26 Å and 1 Tl at 3.64 Å", "Tl3": "5 S at 2.92 to 3.46 Å and 4 Tl (2 at 3.79 and 2 at 3.82 Å)", "U": "6 S (2 at 2.54, 2 at 2.59 and 2 at 2.85 Å) [US₆ octahedron, uneven bonds]", "S1": "2 U at 2.85 Å and 4 Tl (2 at 2.99 and 2 at 3.20 Å)", "S2 and S3": "1 U at 2.54 to 2.59 Å and 5 Tl at 2.92 to 3.46 Å"}, "lowest_mixture_of_other_formulas": [{"formula": "Tl4US4", "space_group": "C2/m", "share_of_atoms": 0.818, "formation_energy_eV_per_atom": -0.938, "structure_is_from": "Alexandria"}, {"formula": "TlS", "space_group": "I4/mcm", "share_of_atoms": 0.182, "formation_energy_eV_per_atom": -0.329, "structure_is_from": "the Materials Project"}], "energy_above_that_mixture_meV_per_atom": 52}, "notes_on_the_results": {"notes": ["Through its 4 S, Tl1 shares edges with 2 Tl and 2 U, and corners with 12 Tl (Tl–S–Tl 73 to 160°). Through its 5 S, Tl2 shares edges with 6 Tl and 2 U, and corners with 7 Tl (Tl–S–Tl 90 to 180°) and 2 U. Through its 5 S, Tl3 shares edges with 5 Tl and 3 U, and corners with 9 Tl (Tl–S–Tl 73 to 180°). Through its 6 S, U shares edges with 12 Tl, and corners with 4 Tl and 2 U (U–S–U 180°)."]}, "run_times": {"relaxation_and_ground_state": ["The learned potential PET-OMat, first guess at the structure, which DFT may not use (11 atoms): 12 s on 4 vCPUs (AMD EPYC).", "r²SCAN+rVV10 single point, 6 runs (11 atoms): from 10 s (36 k-points, light settings) to 27 s (36 k-points, spin-polarised) on 4 vCPUs (Intel Xeon), summing to 1.7 min.", "r²SCAN+rVV10 single point, 5 runs (22 atoms, spin-polarised, light settings): from 6 s (25 k-points) to 10 s (18 k-points) on 16 vCPUs, summing to 37 s.", "r²SCAN+rVV10 relaxation, 4 runs (spin-polarised): from 88 s (11 atoms, 144 k-points, 2 steps) to 3.3 min (11 atoms, 36 k-points, 13 steps) on 16 vCPUs, summing to 8.8 min.", "r²SCAN+rVV10 single point with band energies, 4 runs (22 atoms, spin-polarised): from 14 s (12 k-points, bands at 11 k-points) to 1.8 min (72 k-points, bands at 77 k-points) on 16 vCPUs, summing to 3.0 min.", "r²SCAN+rVV10+SOC single point with band energies, 2 runs (22 atoms, 12 k-points): 28 s (with a search for the band edges over many further k-points) and 81 s (bands at 11 k-points) on 16 vCPUs.", "Together these used 3.9 vCPU-hours."]}}